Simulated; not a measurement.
{"formula": "CsAt2", "space_group": "I4/mmm", "property": "refractive index and optical absorption", "method": {"name": "r²SCAN+rVV10 by independent particles, moved to HSE06's gap, without excitons, local fields, phonons or spin–orbit coupling", "program": "dft", "known_error": "In our tests on 54 crystals with direct gaps over 1.2 eV, it missed the refractive index measured below the gap by 3% on average, while Abbe numbers were about a quarter too high, and absorption near the edge was often only half the measured."}, "notes": ["If p, d or f levels of At form a band edge, spin–orbit coupling mixes them, which can shrink the spread between polarisations.", "The onsets share the error of HSE06's gap. We have no test against measurement on compounds of Po or At, and in our tests on 56 of Tl, Pb or Bi, HSE06 without spin–orbit coupling missed the measured gap by 0.5 eV on average, and was usually too wide.", "Coordinates of k are in the reciprocal axes of the conventional cell.", "The remaining notes are on the crystal's structure and ground state.", "Nearly all the compounds of At from which the hull is built are copies of like elements' compounds, so a missing competing phase is likelier than usual.", "Spin–orbit coupling, left out unless a result names it, is strong in At. In our r²SCAN tests it raised four astatides' formation energies by 0.2 eV per At atom, lowered KAtF₄'s by as much, and narrowed the astatides' gaps by up to 0.9 eV.", "The gap in r²SCAN+rVV10 is typically 20 to 30% too narrow, by our tests.", "With spin–orbit coupling a gap in r²SCAN+rVV10 is usually too narrow, so it needn't be nearer the real one than the gap without."], "caution": "Some of these results are doubtful; see the notes after them.", "structure": {"cell": {"a": 5.148, "c": 25.026}, "sites": [["Cs", "4e", 0, 0, 0.1415], ["At", "4e", 0, 0, 0.3031], ["At", "4e", 0, 0, 0.4386]], "relaxed_in": "r²SCAN+rVV10", "starting_structure": "a guess, made by putting other elements into another crystal's structure, with its cell estimated from like compounds, by learned potentials and a fit to DFT's volumes"}, "values": {"refractive_index_at_long_wavelengths": 2.4, "electronic_permittivity": 6.36, "refractive_index_at_589_nm": 3.52, "refractive_index_at_589_nm_by_polarisation": {"across c": 1.94, "along c": 6.69}, "birefringence_at_long_wavelengths": 1.657, "birefringence_at_589_nm": 4.744, "abbe_number": null, "onset_of_direct_absorption_at_1_per_μm_eV": 1.86, "onset_above_band_gap_eV": 0.08, "onset_of_direct_absorption_at_10_per_μm_eV": 1.9, "direct_absorption_at_589_nm_per_μm": 23, "efficiency_of_an_ideal_solar_cell_0.5_μm_thick_by_direct_absorption_percent": 24.6}, "ground_state": {"method": "r²SCAN+rVV10", "program": "dft", "energy_above_hull_meV_per_atom": 33, "magnetic_order": "none"}, "notes_on_the_results": {"notes": ["Every transition is moved up by 0.28 eV, which makes the least direct gap 1.86 eV, as in HSE06. The band gap in HSE06 is 1.78 eV, and without phonons nothing is absorbed between the two.", "The transition across r²SCAN+rVV10's least direct gap, at the zone-boundary point k = (0, 0, 1), is allowed: its Kane energy 2|p|²/m is 5.09 eV, as a mean over polarisations (0.00 across c and 15 along c).", "Some polarisation reaches 1 per μm at 1.86 eV, and at 1.97 eV all of them do, a spread of 0.12 eV. By axis, it is first reached at 1.97 eV across c and 1.86 eV along c.", "Up to 9 eV, the mean ε₂, smoothed by 0.1 eV, has peaks of 21 at 2.3 eV and 5.4 at 7.1 eV.", "Light of 589 nm lies above the direct gap, so the index there is the real part of a complex one, which we haven't tested and which can change fast with the wavelength. The mean index doesn't rise from 656 nm to 486, where it is 3.70 and 1.61, so it has no Abbe number.", "The mean indices, the absorption, its onsets and the efficiency are from n and k averaged over the three principal polarisations, whose permittivities are the eigenvalues of the complex tensor. The electronic permittivity is the mean of those eigenvalues in the static limit, and so needn't be the mean index squared. At 589 nm the three polarisations have indices of 1.94, 1.94 and 6.69, and coefficients 4πk/λ of 1.6, 1.6 and 67 per μm. Where the polarisations differ much, a real film or powder can be far from their mean, depending on its grains' size and orientation.", "Sunlight (AM1.5G) offers 20.3 mA/cm² above the band gap of 1.78 eV, of which a film 500 nm thick on a mirror, with no reflection at its front, absorbs 18.1 by direct transitions. With only the radiative loss of a perfect absorber with that gap, a film's efficiency would be 24.6%.", "At photon energies where a polarisation has a negative ε₁ and an ε₂ under 0.05, it reflects light and hardly absorbs it, so its k counts as zero in the absorption, the onsets and the efficiency.", "Spin–orbit coupling, which is left out, narrows the least direct gap by 0.52 eV, and may move the onsets by as much. A solar cell's efficiency could be far from this one.", "The remaining notes are on the crystal's structure and ground state.", "The crystal's relaxation began in space group P-1 with 6 atoms in the primitive cell, and ended within 0.03 Å of the higher symmetry of space group I4/mmm."]}, "run_times": {"this_property": ["HSE06 single point with band energies (6 atoms, 50 k-points, bands at 8 k-points): 40 s on 32 vCPUs (Intel Xeon).", "r²SCAN+rVV10 single point with independent-particle optics, 2 runs (6 atoms, 60 k-points): 74 s (1 k-point for the optics, 17 empty bands) and 26 min (54 empty bands, k·p interpolation between the k-points) on 4 vCPUs (Intel Xeon).", "Together these used 2.1 vCPU-hours."]}}